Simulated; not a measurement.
{"formula": "Sc3MgO", "space_group": "Pm-3m", "property": "surface energy and work function", "of": {"face": "(1 1 0)", "terminations": ["2 Sc, with ScMgO at 1.58 Å beneath it as cut", "ScMgO, with 2 Sc at 1.58 Å beneath it as cut"]}, "method": {"name": "r²SCAN on a slab", "program": "dft", "known_error": "In our r²SCAN tests, work functions were 0.2 eV too low on average and up to 0.7 (37 faces of 16 crystals), and five elements' mean surface energies within 21% of measurement; compounds' are untested."}, "notes": ["The surface stress is rough: in our test on one face of a metal, it went from 0.8 to 1.9 N/m with the mesh and the thickness.", "The cut breaks 21.1 Sc–Mg (3.17 Å), 21.1 Sc–Sc (3.17 Å) and 7.0 Sc–O (2.24 Å) bonds per nm², for the two new faces together.", "The slab's two sides differ, so its energy and stress are their means, and any pair of numbers is in the order of the terminations.", "The slab is bare and stoichiometric. A learned potential (PET-OMat) chose its cut and starting positions, from which r²SCAN relaxed it, with its middle held. A reconstruction may have been missed, and no other thickness was tried."], "structure": {"cell": {"a": 4.479}, "sites": [["Sc", "3c", 0, 0.5, 0.5], ["Mg", "1a", 0, 0, 0], ["O", "1b", 0.5, 0.5, 0.5]], "relaxed_in": "r²SCAN", "starting_structure": "a calculated one, made by putting other elements into a structure from the Materials Project or the Crystallography Open Database and relaxing it with the learned potential PET-OMat", "slab": {"atoms": 25, "thickness_A": 15.8, "surface_cell": {"a": 4.48, "b": 6.33, "gamma": 90.0}}}, "values": {"mean_surface_energy_J_per_m2": 1.55, "work_function_eV": [2.95, 3.09], "mean_tensile_surface_stress_averaged_over_directions_N_per_m": 1.0, "outer_atoms_move_out_from_slab_middle_A": [{"Sc": -0.02}, {"Sc": 0.05, "O": -0.25, "Mg": -0.01}]}, "ground_state": {"method": "r²SCAN", "program": "dft", "energy_above_hull_meV_per_atom": 0, "magnetic_order": "none"}, "notes_on_the_results": {"notes": ["Another cut of this face gives 1.54 J/m²."]}, "run_times": {"this_property": ["The learned potential PET-OMat, first guess at the structure, which DFT may not use (5 atoms): 7 s on 4 vCPUs (AMD EPYC).", "The learned potential PET-OMat, screening and relaxations of candidate slabs, 3 runs (at most 112 atoms): from 41 s (1 face) to 97 s (7 faces) on 16 vCPUs (AMD EPYC), summing to 3.1 min.", "r²SCAN relaxation in a fixed cell, 2 runs (cell with vacuum): 59 s (15 atoms, 81 k-points, 5 steps) and 1.9 min (30 atoms, 36 k-points, 4 steps) on 4 vCPUs (Intel Xeon).", "r²SCAN relaxation in a fixed cell, 3 runs (cell with vacuum): from 36 s (25 atoms, 54 k-points, 4 steps) to 1.8 min (60 atoms, 24 k-points, 6 steps) on 16 vCPUs (AMD EPYC), summing to 3.0 min.", "r²SCAN single point, 5 runs: from 7 s (5 atoms, 2,535 k-points) to 2.2 min (30 atoms, 81 k-points, cell with vacuum) on 4 vCPUs, summing to 4.1 min.", "r²SCAN single point, 5 runs: from 17 s (10 atoms, 1,323 k-points) to 73 s (60 atoms, 45 k-points, cell with vacuum) on 16 vCPUs (AMD EPYC), summing to 3.1 min.", "Together these used 3.0 vCPU-hours.", "These runs were for 5 cuts of its faces together."]}}